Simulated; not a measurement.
{"formula": "CaMgSi", "space_group": "Pnma", "property": "point defect", "of": {"defect": "interstitial Ca"}, "method": {"name": "r²SCAN supercell at one k-point, searched from several starting structures in PBEsol, corrected for its size, and set against HSE06's band edges", "program": "VASP 6.6.1, with our DFT code for the band edges and the permittivity, and pydefect 0.10.1 for the correction", "known_error": "This sort of defect wasn't checked systematically, but donors' levels deeper than 0.1 eV were 0.4 eV from measured ones on average, and anion vacancies' 0.6 eV; formation energies were 0.5 eV off for Schottky and Frenkel pairs, nearly all in halides, and a like calculation of neutral oxygen vacancies was 0.8 eV off."}, "notes": ["Charges from +2 to 0 were calculated, in a supercell of 48 atoms whose images lie 11.1 Å apart. There, at one mean-value k-point, away from Γ, VASP relaxed nine defect structures with PBEsol, and then, with r²SCAN, the best at each charge that the defect held. A relaxation stops, often at its first step in the second functional, once it is predicted to gain under 4 meV more in the first or 8 meV in the second, and that gain is counted. One that runs out of steps may have up to 50 meV left. The size correction (after Kumagai and Oba) uses a static permittivity of 24 to 28 by axis, from our DFT code's perturbation theory with r²SCAN. That functional gives this crystal a direct gap of only 0.18 eV, so the permittivity is a rough one, from a coarse k-mesh that avoids the points of high symmetry.", "Only its likeliest places were calculated, so a lower one may have been missed. Only the nearest neighbours are listed, so longer bonds may be left out."], "caution": "The crystal's structure or ground state is in some doubt; see the notes after the results.", "structure": {"cell": {"a": 7.473, "b": 4.426, "c": 8.272}, "sites": [["Ca", "4c", 0.0189, 0.25, 0.1811], ["Mg", "4c", 0.1435, 0.25, 0.5639], ["Si", "4c", 0.271, 0.25, 0.8861]], "relaxed_in": "r²SCAN", "starting_structure": "a measured one from the Crystallography Open Database"}, "values": {"host_band_gap_eV": 0.29, "stable_charges": [2, 1, 0], "further_charges_may_be_stable": true, "transition_levels": [{"charges": "+2/+1", "above_valence_band_eV": 0.24, "below_conduction_band_eV": 0.05, "kind": "shallow donor"}, {"charges": "+1/0", "above_valence_band_eV": 0.28, "below_conduction_band_eV": 0.01, "kind": "shallow donor"}], "formation_energy_with_fermi_level_at_valence_band_top_eV": {"+2": 2.81, "+1": 3.05, "0": 3.33}, "formation_energy_with_fermi_level_in_mid_gap_eV": 3.1, "growth_for_these_energies": {"favours_the_defect": "most", "chemical_potentials_from_elements_at_0_K_eV": {"Ca": -0.21}, "in_equilibrium_with": ["solid CaMg₂ from the Materials Project", "solid Ca₂Si from the Materials Project"]}, "opposite_growth": {"chemical_potentials_from_elements_at_0_K_eV": {"Ca": -1.18}, "in_equilibrium_with": ["solid CaSi₂ from the Materials Project", "solid Mg₂Si from the Materials Project"], "adds_to_formation_energy_eV": 0.96}}, "ground_state": {"method": "r²SCAN", "program": "our DFT code", "energy_above_hull_meV_per_atom": 0, "magnetic_order": "none"}, "notes_on_the_results": {"notes": ["Aligned by the mean electrostatic potential, HSE06's valence-band top lies 0.13 eV below r²SCAN's, and its conduction-band bottom 0.01 eV above r²SCAN's, whose gap is 0.16 eV with the supercell's settings. Unless it is said below, a deep level stays put while those edges move, so its depth changes by that edge's shift.", "The level (+2/+1) is shallow: no deeper state of its electron was found by a search that began in PBEsol, and a hydrogen-like model with a calculated band mass of 0.61 free-electron masses binds it by roughly 0.049 eV. The level (+1/0) is shallow: no deeper state of its electron was found by a search that began in PBEsol, and a hydrogen-like model with a calculated band mass of 0.61 free-electron masses binds it by roughly 0.012 eV.", "At a charge of +2, it has 4 Si at 2.87 to 2.95 Å, 3 Mg at 3.29 to 3.38 Å and 4 Ca at 3.41 to 3.49 Å, and one Mg atom has moved 3.3 Å away from it.", "From its element at 0 K, whatever else that would form, it costs 0.21 eV less.", "No run was made at a negative charge, since the search stops where PBEsol shows no level of the defect's own for more electrons, so such a state isn't ruled out. At a charge of +2, two of the structures began with this Ca exchanged with a nearby Mg. Low-lying results were relaxed at neighbouring charges too. The promising ones were relaxed with r²SCAN too, and were to count only where they lay over 0.05 eV below the best other structure. In VASP's runs with r²SCAN, those led to a lower structure than the rest of the search did, by 0.63 eV at +2. At +2 this Ca has taken the place of one Mg, and lies 0.12 Å from that site. So the defect is there really Ca on Mg's site, with an interstitial Mg 3.29 Å away. At +2 that Mg has 1 Mg at 2.54 Å, 4 Si at 2.64 to 2.92 Å and 4 Ca at 2.78 to 3.29 Å. No barrier between the forms was calculated, so a higher one may persist, with other levels. With a shallow or a trapped carrier, the defect keeps the form that it has at the charge which binds that carrier. The distortions that might trap a carrier at +2 were sought only on the Ca and the atoms nearest it, which needn't include the displaced Mg. Once this Ca has the site of one Mg, and that atom lies about 3.6 Å away or more, the two are taken as separate defects, and aren't counted here. Those may together cost less.", "Where this defect's charge is +2, an atom has left its site, or a carrier lies some way off, so the defect has no clear centre. The size correction's point charge is then put at whichever of several places, among the defect's parts, makes the correction largest. One point charge describes so extended a defect only roughly, so that energy and its levels are less sure.", "The remaining notes are on the crystal's structure and ground state.", "Learned potentials relaxed some other structures of this formula and put them higher, and DFT didn't calculate them, so one may still be lower.", "In r²SCAN, a gap as narrow as this crystal's is often half the real one, or less."]}, "run_times": {"this_property": ["Our DFT code, r²SCAN single point (12 atoms, 45 k-points): 5 s on 4 vCPUs (AMD EPYC).", "Our DFT code, HSE06 single point with band energies, 3 runs (12 atoms, 54 k-points): from 68 s (bands at 2 k-points) to 87 s (bands at 4 k-points) on 16 vCPUs (AMD EPYC), summing to 3.8 min.", "Our DFT code, r²SCAN single point with band energies (12 atoms, 72 k-points, bands at 4 k-points): 8 s on 4 vCPUs (AMD EPYC).", "Our DFT code, r²SCAN DFPT permittivity and Born charges with their ground state (12 atoms, 45 k-points): 84 s on 16 vCPUs (AMD EPYC).", "Our DFT code, r²SCAN DFPT Γ-point phonons with their ground state (12 atoms, 45 k-points): 5.2 min on 16 vCPUs (AMD EPYC).", "pydefect, finite-size charge corrections, 9 runs: 2 to 4 s each on 4 vCPUs, summing to 24 s.", "Its runs, timed or not, include those on the perfect crystal, and any on an element, but not those behind its hull of competing phases."]}}